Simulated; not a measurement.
{"kind": "a ferroelectric domain wall", "material": "BaTiO₃", "phase": "the tetragonal perovskite (P4mm), whose non-polar parent is cubic", "condition": "held at its measured room-temperature lattice (doi:10.1107/S090904950900675X)", "wall": "180° wall on (100)", "method": "Plane-wave PAW DFT at 0 K, with no applied field and no zero-point energy, in the DFT code, whose builds are named with the runs below. The main method is r²SCAN+rVV10, on whose forces the structures were relaxed. The periodic cell has 45 sites and two walls, and is 36 Å long. The learned potential PET-MAD proposed some starts and steps.", "no_result": "On relaxing in r²SCAN+rVV10, even a single domain left its structure, once its symmetry was no longer held.", "run_times": ["r²SCAN+rVV10 relaxation of the unit cell, with starts or steps proposed by the learned potential PET-MAD, and its Berry phases, 2 runs (5 atoms): 33 to 39 s each on 8 vCPUs (AMD EPYC).", "r²SCAN+rVV10 relaxations and elastic bands of a clean wall in the DFT code, with starts or steps proposed by the learned potential PET-MAD (45 atoms): 139 s on 8 vCPUs (AMD EPYC).", "r²SCAN relaxation of the unit cell, with starts or steps proposed by the learned potential PET-MAD, and its Berry phases, 2 runs (5 atoms): 33 to 47 s each on 8 vCPUs (AMD EPYC).", "r²SCAN relaxations and elastic bands of a clean wall in the DFT code, with starts or steps proposed by the learned potential PET-MAD (45 atoms): 134 s on 8 vCPUs (AMD EPYC).", "PBEsol relaxation of the unit cell, with starts or steps proposed by the learned potential PET-MAD, and its Berry phases, 2 runs (5 atoms): 21 to 43 s each on 8 vCPUs (AMD EPYC).", "PBEsol relaxations and elastic bands of a clean wall in the DFT code, with starts or steps proposed by the learned potential PET-MAD (45 atoms): 96 s on 8 vCPUs (AMD EPYC)."]}